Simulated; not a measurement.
{"material": "amorphous Ge₈As₇Se₇₈S₇", "family": "selector and phase-change alloys", "design": {"base": "Se", "second": "S", "second_percent": 7, "third": "Ge", "third_percent": 8, "fourth": "As", "fourth_percent": 7}, "nominal_atomic_percent": {"As": 7.0, "Ge": 8.0, "S": 7.0, "Se": 78.0}, "method": "One cell of this glass, which learned potentials quenched from the melt and DFT then relaxed. One cell's values scatter about the glass's. The melts were cooled under a load, which was chosen to bring six trial glasses near their measured densities. So fast a quench leaves more disorder than a real glass has, and the composition may really crystallise or unmix. VASP then calculated the cells in r²SCAN+rVV10 at one k-point, without spin. A cell counts as relaxed if no force is over 0.15 eV/Å. A learned potential proposes how the ions follow a strain or a field, and directions in which it slides are pinned. That can leave one cell's modulus a fifth too high. The moduli are Voigt's averages, an upper bound. Neighbours are counted within 0.4 Å of the sum of their covalent radii but not across four-membered rings, and their means are over the atoms. The mean bond length averages each kind of bond's median. The formation energy is from the elements' crystals and molecules, whose runs had their own cutoff and k-meshes, with no correction. The electrons' responses are plain r²SCAN's. The spectrum is of independent electrons on a finer mesh, with the empty bands raised by HSE06's shift. Tauc's line is fitted where α is 100,000 to 400,000 per cm. The index is at 1550 nm, from that spectrum alone. The index leaves out the defects' absorption, below the Tauc gap or under 0.25 eV in r²SCAN. A nearly gapless cell's index can be a fifth from the others'.", "check_against_measurements": {"summary": "Against measurements on chalcogenide films and glasses, this method's mean error, and its root-mean-square error in a change, were: density 3% low and 4% (32 cases, and 1 with no value); Young's modulus 14% low and 20% (32 cases); index 7% high and 11% (18 cases); dielectric constant κ 4% high and 24% (8 cases, and 2 with no value); Tauc gap 22% low and 29% (27 cases). Over amorphous materials of all sorts, they were 1% high and 2% for 50 bond lengths, and 1% high and 13% for 53 coordination numbers. Between like materials the Tauc gap did no better than predicting no change. There were too few cases to judge dielectric constant κ. No formation energy or thermal conductivity was compared.", "properties": {"density": {"bar": "met", "least_change_taken_as_resolved": "10%"}, "Young's modulus": {"bar": "missed, with an error in a change of 20%, against a bar of 13% and 44% for predicting no change", "least_change_taken_as_resolved": "22%"}, "refractive index": {"bar": "missed, with an error in a change of 11%, against a bar of 3.5% and 22% for predicting no change", "least_change_taken_as_resolved": "13%"}, "mean bond length": {"bar": "missed, with an error in a change of 2.7% among films, against a bar of 2% and 22% for predicting no change", "least_change_taken_as_resolved": "4%"}, "mean coordination number": {"bar": "missed, with an error in a change of 13% (15% among films), against a bar of 10% and 69% for predicting no change", "least_change_taken_as_resolved": "17%"}}, "failed": {"Tauc gap, between like materials": "an error in a change of 29%, against a bar of 9% and 24% for predicting no change"}}, "atoms_in_the_cell": {"As": 8, "Ge": 8, "S": 7, "Se": 80}, "density_g_per_cm3": 4.205, "youngs_modulus_gpa": 14.337, "mean_coordination": 2.233, "mean_bond_length_angstrom": 2.371, "formation_energy_ev_per_atom": -0.005, "static_dielectric_constant": 9.09, "refractive_index": 2.674, "tauc_gap_ev": 1.565, "bulk_modulus_gpa": 11.548, "shear_modulus_gpa": 5.544, "electronic_dielectric_constant": 7.069, "hse06_gap_between_levels_at_gamma_ev": 1.848, "failures": [], "structure_from_the_learned_potential": {"cubic_cell_side_angstrom": 14.622, "positions_angstrom": {"As": [[12.458, 1.045, 13.21], [2.012, 9.2, 1.917], [7.485, 14.295, 10.026], [14.572, 11.792, 2.187], [8.302, 10.519, 8.5], [13.844, 8.827, 3.993], [10.555, 12.181, 4.624], [3.935, 2.256, 12.102]], "Ge": [[5.268, 10.088, 0.828], [3.118, 4.085, 5.214], [12.614, 3.01, 2.24], [0.627, 5.78, 5.239], [2.629, 6.992, 10.092], [6.054, 4.823, 3.045], [5.635, 2.468, 0.545], [6.679, 12.003, 12.811]], "S": [[4.651, 4.303, 1.403], [13.599, 11.281, 10.741], [1.557, 4.499, 3.646], [7.779, 14.434, 5.269], [9.405, 10.259, 5.091], [3.63, 8.403, 11.486], [11.228, 8.327, 0.681]], "Se": [[2.957, 4.429, 12.84], [0.995, 3.098, 0.089], [9.185, 13.453, 8.498], [13.229, 0.219, 4.666], [8.857, 13.522, 3.55], [11.246, 1.862, 11.284], [7.817, 3.588, 9.858], [1.558, 5.042, 11.068], [7.562, 10.629, 1.182], [6.352, 3.048, 7.99], [6.175, 11.234, 5.832], [11.137, 11.476, 2.37], [7.443, 14.112, 13.61], [10.633, 3.106, 0.894], [7.496, 6.696, 2.642], [3.918, 0.479, 9.099], [3.098, 7.125, 1.449], [14.243, 1.506, 1.375], [9.117, 5.723, 4.03], [9.75, 6.34, 7.747], [7.647, 3.056, 3.269], [10.17, 0.815, 7.822], [2.572, 12.407, 10.246], [12.112, 7.69, 5.241], [1.127, 13.121, 8.55], [4.316, 6.3, 8.494], [12.649, 13.217, 1.866], [13.623, 0.176, 6.977], [3.596, 1.782, 5.257], [6.376, 1.238, 2.396], [13.456, 5.246, 1.959], [3.848, 1.205, 14.264], [12.872, 5.465, 5.058], [1.81, 1.315, 11.314], [1.158, 8.056, 5.224], [12.155, 7.17, 10.32], [13.118, 3.481, 8.415], [1.775, 13.726, 12.061], [13.95, 4.667, 14.302], [10.215, 9.785, 7.106], [5.54, 14.35, 7.555], [7.324, 5.358, 13.589], [2.007, 1.41, 3.487], [5.121, 7.726, 0.371], [1.834, 4.895, 7.093], [8.157, 6.532, 6.115], [4.535, 11.514, 13.686], [5.467, 7.189, 11.827], [12.512, 9.244, 13.772], [0.983, 8.547, 9.344], [9.423, 5.995, 12.838], [6.336, 9.535, 7.509], [7.209, 2.958, 13.423], [8.731, 1.612, 6.018], [3.905, 10.475, 2.712], [0.187, 2.136, 7.447], [6.317, 12.213, 10.473], [10.915, 6.2, 0.07], [8.129, 10.24, 13.543], [11.838, 2.132, 4.337], [4.181, 2.897, 8.71], [13.704, 7.404, 8.579], [4.379, 12.59, 6.391], [14.028, 11.45, 8.628], [13.035, 3.371, 10.734], [0.049, 8.254, 13.858], [9.64, 4.036, 8.512], [1.616, 13.214, 1.159], [4.933, 5.567, 5.004], [13.561, 10.801, 5.346], [12.255, 13.199, 13.229], [10.646, 0.893, 0.158], [6.275, 7.103, 9.597], [2.917, 13.851, 2.981], [8.682, 8.973, 10.32], [1.562, 9.997, 14.285], [0.707, 12.159, 4.455], [9.039, 14.194, 11.892], [11.028, 9.297, 10.46], [11.76, 12.549, 11.051]]}}, "structure_relaxed_by_dft": {"cubic_cell_side_angstrom": 14.502, "positions_angstrom": {"As": [[12.413, 0.97, 13.094], [1.905, 9.014, 1.761], [7.36, 14.08, 9.964], [14.471, 11.652, 2.209], [8.164, 10.425, 8.451], [13.593, 8.648, 4.027], [10.356, 12.05, 4.532], [3.96, 2.386, 11.944]], "Ge": [[5.226, 9.952, 0.928], [3.12, 3.974, 5.207], [12.575, 3.038, 2.208], [0.604, 5.661, 5.228], [2.713, 7.082, 9.993], [6.042, 4.699, 2.956], [5.562, 2.323, 0.509], [6.614, 11.848, 12.787]], "S": [[4.597, 4.194, 1.321], [13.531, 11.148, 10.647], [1.534, 4.356, 3.65], [7.63, 14.28, 5.227], [9.282, 10.083, 5.011], [3.837, 8.498, 11.311], [11.037, 8.24, 0.698]], "Se": [[3.118, 4.609, 12.771], [1.093, 3.118, 0.076], [9.059, 13.264, 8.382], [13.009, 0.214, 4.677], [8.674, 13.411, 3.464], [11.184, 1.796, 11.188], [7.821, 3.58, 9.865], [1.591, 5.259, 11.109], [7.523, 10.5, 1.274], [6.33, 2.946, 8.035], [6.083, 11.182, 5.758], [10.96, 11.426, 2.245], [7.523, 13.912, 13.578], [10.613, 3.147, 0.821], [7.485, 6.576, 2.555], [3.806, 0.527, 9.091], [2.994, 6.994, 1.133], [14.223, 1.532, 1.352], [9.12, 5.599, 3.932], [9.682, 6.291, 7.663], [7.62, 2.913, 3.136], [10.029, 0.775, 7.762], [2.287, 12.505, 10.59], [12.004, 7.532, 5.484], [1.26, 13.022, 8.58], [4.301, 6.242, 8.373], [12.564, 13.11, 1.881], [13.454, 0.198, 6.973], [3.526, 1.654, 5.378], [6.212, 1.129, 2.417], [13.419, 5.299, 1.892], [3.79, 1.12, 13.99], [12.725, 5.336, 5.076], [1.765, 1.671, 11.081], [1.116, 7.954, 5.17], [12.203, 7.155, 9.976], [13.043, 3.51, 8.344], [1.231, 14.102, 12.012], [13.948, 4.707, 14.151], [10.126, 9.775, 7.039], [5.486, 14.242, 7.609], [7.261, 5.213, 13.5], [1.992, 1.284, 3.551], [5.137, 7.625, 0.327], [1.877, 4.868, 7.078], [8.158, 6.535, 5.953], [4.478, 11.462, 13.75], [5.62, 7.206, 11.58], [12.219, 9.321, 13.68], [1.135, 8.713, 9.284], [9.323, 5.877, 12.693], [6.212, 9.433, 7.419], [7.254, 2.808, 13.369], [8.575, 1.581, 5.983], [3.747, 10.194, 2.761], [0.225, 2.124, 7.41], [6.155, 12.013, 10.46], [10.873, 6.135, 0.008], [8.056, 10.064, 13.504], [11.595, 2.056, 4.189], [4.129, 2.951, 8.705], [13.763, 7.661, 8.295], [4.293, 12.511, 6.384], [13.927, 11.392, 8.545], [12.93, 3.358, 10.663], [14.387, 8.367, 13.525], [9.594, 4.007, 8.44], [1.664, 13.072, 1.178], [4.954, 5.438, 4.94], [13.351, 10.712, 5.251], [12.132, 12.97, 13.189], [10.604, 0.904, 0.177], [6.348, 7.038, 9.344], [2.91, 13.599, 3.079], [8.698, 8.908, 10.281], [1.461, 10.008, 14.048], [0.788, 11.947, 4.469], [9.0, 13.931, 11.758], [11.04, 9.26, 10.299], [11.674, 12.377, 10.986]]}}, "run_times": ["melt and quench on a learned NEP in LAMMPS, and an anneal on PET-MAD-S 1.6, 6 runs (97 to 103 atoms): 740 to 1,016 s each on 4 vCPUs (AMD EPYC).", "r²SCAN+rVV10 relaxation in VASP, 6 runs (97 to 103 atoms): 473 to 5,413 s each on 16 vCPUs (AMD EPYC, Intel Xeon).", "r²SCAN response to a field in VASP, with no result: 222 s on 16 vCPUs (AMD EPYC).", "r²SCAN+rVV10 elastic constants in VASP, 5 runs (97 to 103 atoms): 658 to 1,374 s each on 16 vCPUs (AMD EPYC).", "HSE06 levels in VASP, 4 runs (97 to 103 atoms): 169 to 237 s each on 16 vCPUs (AMD EPYC, Intel Xeon).", "r²SCAN optical spectrum in VASP, 4 runs (97 to 103 atoms): 422 to 733 s each on 16 vCPUs (AMD EPYC, Intel Xeon).", "r²SCAN response to a field in VASP, 3 runs (97 to 103 atoms): 1,691 to 2,890 s each on 16 vCPUs (AMD EPYC, Intel Xeon).", "r²SCAN+rVV10 force constants in VASP, 3 runs (97 to 103 atoms): 770 to 1,030 s each on 16 vCPUs (AMD EPYC, Intel Xeon).", "r²SCAN+rVV10 elastic constants in VASP, with no result: 1,188 s on 16 vCPUs (AMD EPYC)."]}